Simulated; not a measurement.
{"formula": "C18H20Cu2I2N2O4S2", "space_group": "P-1", "property": "one free layer's structure and bands, and the energy to peel it off the crystal", "method": {"name": "r²SCAN+rVV10", "program": "dft", "known_error": "In our tests its exfoliation energies lay within the wide scatter of measurements for three crystals and 35% under the one measurement for a fourth, and of gapless layers only graphene has been compared, whose work function it put 0.3 eV too low."}, "notes": ["The layer's values leave out spin–orbit coupling.", "The shortest contact between the crystal's layers is H–O.", "The layer was relaxed with about 14 Å of vacuum between its images, keeping its symmetry, and wasn't tested for distortions or unstable vibrations.", "The space group and the ground state are the bulk crystal's, as are the sizes of the errors in the later notes, though their warnings about the method hold for the layer too.", "The remaining notes are on the crystal's structure and ground state.", "r²SCAN binds monovalent Cu in halides too weakly against divalent Cu and the metal, by 0.3 to 0.5 eV for each Cu atom in our tests against measurement. So it makes the real CuCl, CuBr and CuI unstable, and halides with less Cu too stable.", "r²SCAN+rVV10 puts Cu's and Ag's filled d levels too high, so such a compound's gap is typically 0.6 to 1.1 eV too narrow, and can close."], "caution": "Some of these results are doubtful; see the notes after them.", "values": {"exfoliation_energy_meV_per_Å2": null, "exfoliation_energy_without_relaxing_the_layer_meV_per_Å2": 14.9, "layer_band_gap_eV": null, "layer_spacing_in_the_crystal_Å": 5.55, "shortest_contact_between_layers_Å": 2.34}, "structure": {"free_layer": {"layer_group_in_its_standard_setting": "p-1", "cell": {"a": 4.253, "b": 22.124, "gamma": 89.37}, "columns": ["element", "x", "y", "height_Å"], "atoms": [["N", 0.0252, 0.1471, -0.809], ["N", 0.9748, 0.8529, 0.809], ["H", 0.1697, 0.6067, -2.778], ["H", 0.136, 0.6864, -2.541], ["H", 0.907, 0.2147, -2.107], ["H", 0.8333, 0.6372, -1.954], ["H", 0.606, 0.9824, -1.848], ["H", 0.7816, 0.3225, -1.508], ["H", 0.2863, 0.2207, -1.403], ["H", 0.9466, 0.7532, -0.805], ["H", 0.1469, 0.3337, -0.719], ["H", 0.3277, 0.7625, -0.167], ["H", 0.6723, 0.2375, 0.167], ["H", 0.8531, 0.6663, 0.719], ["H", 0.0534, 0.2467, 0.805], ["H", 0.7137, 0.7793, 1.403], ["H", 0.2184, 0.6775, 1.508], ["H", 0.394, 0.0176, 1.848], ["H", 0.1667, 0.3628, 1.954], ["H", 0.093, 0.7853, 2.107], ["H", 0.864, 0.3136, 2.541], ["H", 0.8303, 0.3933, 2.778], ["Cu", 0.7632, 0.4638, -0.242], ["Cu", 0.2368, 0.5362, 0.242], ["C", 0.0846, 0.6423, -2.114], ["C", 0.831, 0.1055, -1.44], ["C", 0.0411, 0.2102, -1.182], ["C", 0.7758, 0.9899, -1.06], ["C", 0.8984, 0.0464, -0.789], ["C", 0.9092, 0.317, -0.564], ["C", 0.8839, 0.9439, -0.232], ["C", 0.7957, 0.8793, -0.2], ["C", 0.9095, 0.2518, -0.094], ["C", 0.0905, 0.7482, 0.094], ["C", 0.2043, 0.1207, 0.2], ["C", 0.1161, 0.0561, 0.232], ["C", 0.0908, 0.683, 0.564], ["C", 0.1016, 0.9536, 0.789], ["C", 0.2242, 0.0101, 1.06], ["C", 0.9589, 0.7898, 1.182], ["C", 0.169, 0.8945, 1.44], ["C", 0.9154, 0.3577, 2.114], ["O", 0.6436, 0.1171, -2.317], ["O", 0.602, 0.8535, -0.877], ["O", 0.398, 0.1465, 0.877], ["O", 0.3564, 0.8829, 2.317], ["S", 0.2948, 0.6318, -0.562], ["S", 0.7053, 0.3682, 0.562], ["I", 0.2568, 0.4674, -1.863], ["I", 0.7432, 0.5326, 1.863]], "relaxed_in": "r²SCAN+rVV10"}, "bulk_crystal": {"cell": {"a": 4.367, "b": 10.336, "c": 12.104, "alpha": 98.96, "beta": 92.94, "gamma": 95.49}, "sites": [["N", "2i", 0.0516, 0.3245, 0.0971], ["H", "2i", 0.1586, 0.5042, 0.8637], ["H", "2i", 0.0889, 0.4622, 0.317], ["H", "2i", 0.103, 0.7005, 0.2973], ["H", "2i", 0.1449, 0.7227, 0.5289], ["H", "2i", 0.2064, 0.5128, 0.0796], ["H", "2i", 0.2583, 0.5582, 0.5109], ["H", "2i", 0.3972, 0.0413, 0.8607], ["H", "2i", 0.4325, 0.6878, 0.2197], ["H", "2i", 0.4475, 0.4528, 0.2572], ["H", "2i", 0.4872, 0.6899, 0.5991], ["Cu", "2i", 0.3467, 0.0788, 0.5636], ["C", "2i", 0.092, 0.8989, 0.9279], ["C", "2i", 0.0738, 0.4648, 0.1387], ["C", "2i", 0.127, 0.124, 0.9956], ["C", "2i", 0.1458, 0.7695, 0.8636], ["C", "2i", 0.2268, 0.0239, 0.9204], ["C", "2i", 0.2234, 0.2677, 0.0127], ["C", "2i", 0.2351, 0.5005, 0.2561], ["C", "2i", 0.3089, 0.649, 0.2858], ["C", "2i", 0.3377, 0.663, 0.5225], ["O", "2i", 0.328, 0.7455, 0.7929], ["O", "2i", 0.4151, 0.3266, 0.9644], ["S", "2i", 0.4304, 0.3009, 0.5903], ["I", "2i", 0.1669, 0.0104, 0.3474]], "relaxed_in": "r²SCAN+rVV10", "starting_structure": "a measured one from the Crystallography Open Database"}}, "ground_state": {"method": "r²SCAN+rVV10", "program": "dft", "energy_above_hull_meV_per_atom": 185, "magnetic_order": "none"}, "notes_on_the_results": {"notes": ["As the free layer relaxes it breaks or forms bonds (Cu–Cu goes from 3.46 to 2.78 Å), so it's no longer the crystal's layer. The state of the free layer is in doubt, since its cell was still changing at our limit on its steps. So the relaxed layer's figures are unreliable, and none is given as a value. Its structure is given as its runs left it.", "The layer changes its shape when it's freed, with atoms moving by up to 1.0 Å.", "The layer's bands touch or nearly do, so in this method any gap is under 0.05 eV."]}, "run_times": {"this_property": ["r²SCAN+rVV10 single point, 15 runs (50 atoms): from 21 s (98 k-points) to 46 s (39 k-points, cell with vacuum) on 16 vCPUs (AMD EPYC), summing to 7.5 min.", "r²SCAN+rVV10 relaxation in a fixed cell, 14 runs (50 atoms): from 37 s (14 k-points, cell with vacuum, 5 steps) to 2.3 min (98 k-points, 12 steps) on 16 vCPUs (AMD EPYC), summing to 15 min.", "r²SCAN+rVV10 single point with band energies, 2 runs (50 atoms, 39 k-points, cell with vacuum): 66 s (bands at 28 k-points) and 2.5 min (bands at 98 k-points) on 16 vCPUs (AMD EPYC).", "Together these used 6.9 vCPU-hours."]}}